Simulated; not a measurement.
{"formula": "Eu2(C2O4)(HPO3)2·4H2O", "space_group": "P-1", "property": "magnetic ground state among collinear orders", "method": {"name": "r²SCAN", "program": "dft", "known_error": "On compounds whose moments are Eu's in our tests, it told rightly whether a magnet has a net moment or is an antiferromagnet in 40 of 65, gave a net moment to 25 of the 51 antiferromagnets, and gave moments to all 6 that have no magnetic order. Its competing phases and elements may have used one too. Put on one zero, their energies agreed within 0.13 meV per atom in nine of ten, but about one magnetic run in fifty ended in another state."}, "notes": ["The formula unit of a net moment is EuH₅CPO₇.", "The moments are spins alone, and a site's is that within a sphere whose radius is about 0.4 of its atom's shortest bond.", "r²SCAN puts Eu's filled 4f levels too high, which narrows the gap of a compound of divalent Eu or closes it, and its volume can be 5% too small. It also binds trivalent Eu too weakly, by about 0.6 eV for each Eu atom beyond its usual error, in our test against measurement.", "Beside the open 4f shell of trivalent Ce, Eu or Yb, the gap in r²SCAN usually opens at the 4f levels, and was 4 to 8 times too narrow in our tests on five oxides."], "caution": "Some of these results are doubtful; see the notes after them.", "values": {"magnetic_order": "ferromagnetic", "kind_of_order_is_decided_in_this_method": false, "net_moment_μB_per_formula_unit": 6.0, "magnetisation_T": 0.43, "site_moments_μB": {"Eu": 5.95}, "list_of_orders": [{"order": "parallel spins", "energy_meV_per_magnetic_atom": 0}, {"order": "spins opposed in none of the Eu–Eu pairs at 3.96 Å, none at 4.07 Å, none at 5.97 Å and all at 6.33 Å", "energy_meV_per_magnetic_atom": 0.2}, {"order": "spins opposed in none of the Eu–Eu pairs at 3.96 Å, all at 4.07 Å, none at 5.97 Å and none at 6.33 Å", "energy_meV_per_magnetic_atom": 0.6}, {"order": "spins opposed in none of the Eu–Eu pairs at 3.96 Å, none at 4.07 Å, all at 5.97 Å and none at 6.33 Å", "energy_meV_per_magnetic_atom": 0.7}, {"order": "spins opposed in all of the Eu–Eu pairs at 3.96 Å, none at 4.07 Å, all at 5.97 Å and none at 6.33 Å", "energy_meV_per_magnetic_atom": 0.9}]}, "structure": {"cell": {"a": 6.562, "b": 6.962, "c": 7.596, "alpha": 110.26, "beta": 94.99, "gamma": 90.3}, "sites": [["Eu", "2i", 0.129, 0.2217, 0.4356], ["H", "2i", 0.1775, 0.5174, 0.8258], ["H", "2i", 0.2855, 0.3292, 0.8654], ["H", "2i", 0.3849, 0.7084, 0.2947], ["H", "2i", 0.5552, 0.1604, 0.9413], ["H", "2i", 0.5356, 0.7606, 0.8668], ["C", "2i", 0.0712, 0.9127, -0.0005], ["P", "2i", 0.328, 0.742, 0.4755], ["O", "2i", 0.0686, 0.7642, 0.8472], ["O", "2i", 0.1791, 0.932, 0.149], ["O", "2i", 0.1787, 0.5673, 0.4641], ["O", "2i", 0.1999, 0.936, 0.5339], ["O", "2i", 0.2053, 0.3722, 0.7708], ["O", "2i", 0.4349, 0.2215, 1.0008], ["O", "2i", 0.4775, 0.2385, 0.3951]], "relaxed_in": "r²SCAN", "starting_structure": "a measured one from the Crystallography Open Database"}, "ground_state": {"method": "r²SCAN", "program": "dft", "energy_above_hull_meV_per_atom": 108}, "notes_on_the_results": {"notes": ["By their coarse meshes of k-points, the list's energies can be several meV off.", "The lowest orders that were compared lie within 1 meV per magnetic atom of each other, so in this method the crystal would order only below about 10 K, if at all, unless other pairs of spins couple more strongly.", "Its Eu has a moment of about 6 μB, which marks it as trivalent, or nearly so. The real trivalent ion has no moment in its ground state, since its orbital moment, which is left out here, cancels its spin. r²SCAN also puts its one empty majority-spin 4f level at or just above the Fermi level, which closes any real gap or makes it far too narrow.", "The magnetic order is undecided, since the lowest states are too close to rank with confidence. One of them has opposed spins and no net moment, and the values are for another.", "This is the lowest state found from 16 collinear starts. The list's distances and energies, per Eu, are from rougher runs with fewer k-points, on the structure relaxed from parallel spins. With the full k-points, and relaxed only where that promised a gain, the best other state lies 0.2 meV per Eu higher. The gap depends on the order: in r²SCAN and on the same k-points, another state, with opposed spins and no net moment, has a gap that is 0.07 eV wider. In the rougher runs, an opposed order at +1.4 meV per Eu has a gap in r²SCAN that is 0.14 eV wider than parallel spins'. The list leaves out further states, from +0.8 up."]}}